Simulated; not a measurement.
{"formula": "Tl2Pb2US6", "space_group": "C2/m", "property": "refractive index and optical absorption", "method": {"name": "r²SCAN+rVV10 by independent particles, moved to HSE06's gap, without excitons, local fields, phonons or spin–orbit coupling", "program": "dft", "known_error": "In our tests on 54 crystals with direct gaps over 1.2 eV, it missed the refractive index measured below the gap by 3% on average, while Abbe numbers were about a quarter too high, and absorption near the edge was often only half the measured."}, "notes": ["The onsets share the error of HSE06's gap. In our three tests on gaps that end in an empty f level, HSE06 without spin–orbit coupling lay 0 to 1.1 eV above the measured optical gap.", "The remaining notes are on the crystal's structure and ground state.", "Without spin–orbit coupling, the gap in r²SCAN+rVV10 of a compound of Pb, Bi or Po can be far wider than the real one, as it is in PbTe and Bi₂Te₃.", "With spin–orbit coupling a gap in r²SCAN+rVV10 is usually too narrow, so it needn't be nearer the real one than the gap without."], "caution": "Some of these results are doubtful; see the notes after them.", "structure": {"cell": {"a": 7.238, "b": 12.274, "c": 7.566, "beta": 109.08}, "sites": [["Tl", "4g", 0, 0.1745, 0], ["Pb", "4h", 0, 0.332, 0.5], ["U", "2c", 0, 0, 0.5], ["S", "4i", 0.2135, 0, 0.2878], ["S", "8j", 0.2175, 0.1483, 0.7036]], "relaxed_in": "r²SCAN+rVV10", "starting_structure": "a calculated one from the Alexandria database"}, "values": {"refractive_index_at_long_wavelengths": 2.74, "electronic_permittivity": 7.48, "refractive_index_at_589_nm": 3.04, "refractive_index_at_589_nm_by_polarisation": {"nearly perpendicular to the ab plane": 2.87, "at 5° from a": 3.04, "along b": 3.2}, "birefringence_at_long_wavelengths": 0.206, "birefringence_at_589_nm": 0.334, "abbe_number": null, "onset_of_direct_absorption_at_1_per_μm_eV": 2.55, "onset_above_band_gap_eV": 0.44, "onset_of_direct_absorption_at_10_per_μm_eV": 2.76, "direct_absorption_at_589_nm_per_μm": 0, "efficiency_of_an_ideal_solar_cell_0.5_μm_thick_by_direct_absorption_percent": 11.1}, "ground_state": {"method": "r²SCAN+rVV10", "program": "dft", "energy_above_hull_meV_per_atom": 47, "magnetic_order": "none"}, "notes_on_the_results": {"notes": ["Every transition is moved up by 1.00 eV, which makes the least direct gap 2.18 eV, as in HSE06. The band gap in HSE06 is 2.11 eV, and without phonons nothing is absorbed between the two.", "The transition across r²SCAN+rVV10's least direct gap, at Γ, is forbidden or nearly so: its Kane energy 2|p|²/m is under 0.01 eV. The first transition at that point whose mean Kane energy is 1 eV or more lies 2.29 eV higher.", "Direct absorption that is under 1 per μm, but can still matter in a thick piece, begins at the least direct gap of 2.18 eV.", "The polarisations' onsets lie close together: their spread, from where one reaches 1 per μm to where all do, is 0.06 eV.", "Up to 9 eV, the mean ε₂, smoothed by 0.1 eV, has peaks of 8.4 at 3.4 eV and 17 at 5.6 eV.", "The mean index rises by 0.4182 from 656 to 486 nm, for an Abbe number of 4.9, which doesn't count, since the crystal absorbs at or near those wavelengths.", "Sunlight (AM1.5G) offers 12.3 mA/cm² above the band gap of 2.11 eV, of which a film 500 nm thick on a mirror, with no reflection at its front, absorbs 6.7 by direct transitions. With only the radiative loss of a perfect absorber with that gap, a film's efficiency would be 11.1%.", "With an empty 5f shell, the real absorption can begin far under HSE06's gap. UO₃'s begins about 1 eV under it (Wei et al., Chem. Sci. 16, 6744, 2025), and uranyl salts absorb from 2.5 eV (Skrodzki et al., Sci. Rep. 8, 11629, 2018), though our HSE06 gives UO₂F₂ a gap of 5.0 eV. If p, d or f levels of Tl, Pb and uranium form a band edge, spin–orbit coupling mixes them, which can brighten a weak or forbidden transition, though not one that parity forbids. r²SCAN+rVV10 misplaces the f levels of uranium, so the transitions from or to them are unreliable.", "Spin–orbit coupling, which is left out, narrows the least direct gap by 0.28 eV, and may move the onsets by as much. The absorption at 589 nm could then be much stronger."]}, "run_times": {"this_property": ["HSE06 single point with band energies (11 atoms, 63 k-points, bands at 8 k-points): 3.7 min on 16 vCPUs (AMD EPYC).", "r²SCAN+rVV10 single point with independent-particle optics (11 atoms, 63 k-points, 121 bands, k·p interpolation between the k-points): 90 s on 4 vCPUs (Intel Xeon).", "r²SCAN+rVV10 single point with independent-particle optics (11 atoms, 63 k-points, 1 k-point for the optics, 30 empty bands): 70 s on 4 vCPUs (Intel Xeon).", "Together these used 70 vCPU-minutes."]}}